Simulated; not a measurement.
{"formula": "Sr3MgCoO6", "space_group": "C2/c", "property": "orbital make-up of the electronic states", "method": {"name": "r²SCAN+U (U = 2.3 eV on Co), with Löwdin's projections of the states", "program": "our DFT code", "known_error": "In our tests on eleven compounds of Cr to Ni, VASP's U, which acts on other orbitals than our DFT code's, gave the d states 1 to 9 points more of the valence edge, in one made the lowest empty state another band's, and moved the d states' centre up by up to 0.4 eV and the anion's p down by up to 0.6 in the five where those were compared, while another choice of orbitals often changes a share by 10 to 60% of itself."}, "notes": ["Our DFT code projects the states on free atoms' orbitals, made orthogonal by Löwdin's method, and our own script averages over energy, so counts and shares are approximate.", "A shell's centre is the mean energy of the middle 80% of its filled states, over all its element's atoms, and its marks are the means around their 10% and 90% points. Its count includes its share of the bonds, so a formally empty shell has one too.", "What a shell has below the lowest energy that is counted, as in the 2s bands of N, O and F, is left out, so its count can be short.", "Energies are from the valence-band top, and states are counted down to −12 eV. A shell may have gaps between its marks, so its centre is a mean and needn't be a level. Weight in a distant band can pull a mark far out, and the centre too.", "The U lowers the filled states of the shell that it acts on and raises the empty ones, so these figures depend on its size.", "The shares of the highest filled and the lowest empty state are means over any states that are degenerate with them. Those within 0.3 eV can differ, since a flatter band nearby can outweigh that state.", "The rest of the states lies in shells that aren't named, such as most elements' outer s, or in no orbital, as between the atoms. Most metals' empty p shells aren't projected on, so their neighbours' counts and shares take in part of that weight.", "The empty d shell of Sr is projected on for the shares, and not for the counts.", "The d shell of Sr is wide enough to take in part of the neighbours' states, so its weight in the filled states can be too high.", "The remaining notes are on the crystal's structure and ground state.", "The crystal's structure is within 0.1 Å of space group R-3c.", "In our tests on oxides, the gap in r²SCAN with a U missed measured ones by 0.5 eV on average, and was about as often too wide as too narrow.", "r²SCAN+U can choose the wrong magnetic order, or give one to a crystal that really has none.", "With a U, an order of the d orbitals can distort a crystal far more than it really does."], "caution": "The crystal's structure or ground state is in some doubt; see the notes after the results.", "values": {"filled_shells": {"Co 3d": {"electrons_per_atom": 6.9, "centre_eV": -3.23, "lower_mark_eV": -5.0, "upper_mark_eV": -0.5}, "O 2p": {"electrons_per_atom": 5.2, "centre_eV": -1.7, "lower_mark_eV": -3.8, "upper_mark_eV": -0.3}}, "shares_within_0.3_eV_of_the_valence_band_top_percent": {"O 2p": 82, "Co 3d": 13, "Sr 4d": 2, "the rest": 2}, "shares_within_0.3_eV_of_the_conduction_band_bottom_percent": {"Co 3d": 73, "O 2p": 21, "Sr 4d": 3, "the rest": 3}, "shares_of_the_highest_filled_state_percent": {"O 2p": 65, "Co 3d": 31, "Sr 4d": 1, "the rest": 2}, "shares_of_the_lowest_empty_state_percent": {"Co 3d": 82, "O 2p": 11, "Sr 4d": 6, "the rest": 2}, "other_spins_edge_below_the_valence_band_top_eV": 0.13, "other_spins_edge_above_the_conduction_band_bottom_eV": 0.27, "top_and_bottom_have_opposite_spins": false}, "structure": {"cell": {"a": 9.005, "b": 9.539, "c": 6.595, "beta": 94.61}, "sites": [["Sr", "4e", 0, 0.1153, 0.25], ["Sr", "8f", 0.1832, 0.4325, 0.3844], ["Mg", "4e", 0, 0.7488, 0.25], ["Co", "4c", 0.25, 0.25, 0], ["O", "8f", 0.0681, 0.3442, 0.038], ["O", "8f", 0.13, 0.0935, 0.9116], ["O", "8f", 0.223, 0.3138, 0.722]], "relaxed_in": "r²SCAN+U (U = 2.3 eV on Co)", "starting_structure": "a guess, made by putting other elements into another crystal's structure, and relaxing or resizing it with learned potentials"}, "ground_state": {"method": "r²SCAN+U", "program": "our DFT code", "energy_above_hull_meV_per_atom": 0, "magnetic_order": "ferromagnetic", "kind_of_order_is_decided_in_this_method": false}, "notes_on_the_results": {"notes": ["The remaining notes are on the crystal's structure and ground state.", "The crystal's relaxation began in space group R-3c with 22 atoms in the primitive cell, and didn't keep that symmetry.", "The magnetic order is undecided, since the lowest states are too close to rank with confidence.", "The gap depends on the order: in r²SCAN+U and on the same k-points, another state, with opposed spins and no net moment, has a gap that is 0.15 eV wider.", "The electrons with a U may settle in several states, and this is the lowest that a search found in this cell."]}, "run_times": {"this_property": ["Our DFT code, r²SCAN+U single point with density of states, 2 runs (22 atoms, 4×4×4 k-mesh, 9×9×9 k-mesh for the density of states, spin-polarised): 1.8 to 2.4 min each on 16 vCPUs (AMD EPYC).", "Of these, the runs added for the analysis of the shells (methods run: r²SCAN+U) used 28 vCPU-minutes.", "Of these, the runs added for the analysis of the band edges (methods run: r²SCAN+U) used 38 vCPU-minutes.", "A calculation may also rest on runs that weren't added for it."]}}